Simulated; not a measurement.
{"material": "amorphous B₀.₇Sc₀.₃O₁.₅ on 4H-SiC", "family": "amorphous insulators on GaN and silicon carbide", "design": {"channel": "4H-SiC", "host": "B", "guest": "Sc", "share": 0.3, "nitrogen": 0}, "what": "one cell of amorphous B₀.₇Sc₀.₃O₁.₅", "formula": "Sc15B35O75", "method": "Quenched from the melt with the learned potential PET-MAD, which also gave the vibrations, and relaxed with its cell in r²SCAN (our DFT code). The gap with vibrations is from one snapshot, so its difference from the gap at rest is noisy. A gap is at Γ. It passes over one filled level for every 20 anions, and up to as many empty ones that are spread over fewer than ten atoms. The optical permittivity is from r²SCAN in VASP.", "check_against_measurements": {"summary": "Barriers for holes were compared with 18 photoemission values from three groups, mostly of simple oxides on GaN. A change of insulator within one group's values was 0.63 eV off, against 1.03 eV for predicting no change, but among the metal oxides alone it was hardly better than predicting no change. Barriers for electrons failed the same check (1.6 eV off, no better than no change), and oxynitrides, the interface's own dipole and the other properties are unchecked.", "properties": {"barrier for holes": {"bar": "missed, with an error in a change of 0.63 eV, where 0.5 was allowed and predicting no change gives 1.03", "least_change_taken_as_resolved": "0.65 eV"}}, "failed": {"barrier for electrons": "an error in a change of 1.63 eV, against a bar of 0.50 and 1.60 for predicting no change"}}, "known_limit": "Against 12 measured cases on GaN and SiC, ten of this method's conduction edges were within about 0.8 eV, as often high as low. MgO's was about 3 eV too low, and that of an oxide of Al and Ti 1.5 eV too high. So a change in the barrier for electrons between insulators was no better than predicting none.", "caveats": ["By our own rule, a cell is partly crystallised if its cations' strongest Bragg peak is over half a perfect crystal's. Glassy ones have 0.15 to 0.4 of it, and some lie between.", "The hybrid's gaps of these glasses can miss those of real films by about 2 eV either way. Silica's is 9.9 eV against a measured 8.9 (Afanas'ev and Stesmans, 2000), and MgO's barriers on GaN are 2.3 eV for holes and 0.1 for electrons, against a measured 1.2 and 2.8 (Supardan and colleagues, 2019)."], "quench_ps": 14.1, "partly_crystallised": false, "density_g_cm3": 2.208, "optical_permittivity_zz": 2.55, "gap_ev": {"r2scan": 4.852, "hse06": 6.217, "dielectric_dependent_pbe0": 8.366, "dielectric_dependent_pbe0_with_vibrations": 7.992}, "cations": {"B": {"anions_around": 3.057, "median_bond_angstrom": 1.369}, "Sc": {"anions_around": 5.933, "median_bond_angstrom": 2.133}}, "largest_force_left_ev_angstrom": 0.037, "structure_from_learned_potential": {"lattice_angstrom": [[11.965, 0.0, 0.0], [0.0, 11.965, 0.0], [0.0, 0.0, 11.965]], "sites_fractional": [["O", 0.2985, 0.873, 0.4542], ["O", 0.448, 0.8951, 0.6462], ["O", 0.8737, 0.9394, 0.5372], ["O", 0.1147, 0.9741, 0.769], ["B", 0.7246, 0.1678, 0.8394], ["Sc", 0.0576, 0.141, 0.8213], ["B", 0.5978, 0.9085, 0.1611], ["B", 0.4642, 0.7735, 0.2268], ["O", 0.8862, 0.5419, 0.151], ["O", 0.0349, 0.818, 0.8715], ["Sc", 0.6824, 0.2548, 0.6292], ["Sc", 0.8996, 0.5275, 0.9788], ["Sc", 0.3614, 0.3025, 0.7391], ["O", 0.6229, 0.9146, 0.8327], ["O", 0.3764, 0.6565, 0.7353], ["O", 0.7999, 0.2482, 0.7973], ["O", 0.5981, 0.3798, 0.3128], ["B", 0.3846, 0.9791, 0.6888], ["B", 0.187, 0.9229, 0.6985], ["B", 0.2305, 0.2481, 0.8992], ["O", 0.9034, 0.7293, 0.2324], ["B", 0.7663, 0.0187, 0.1706], ["B", 0.5858, 0.3828, 0.7922], ["B", 0.0547, 0.1808, 0.5688], ["O", 0.6268, 0.6158, 0.8189], ["B", 0.1185, 0.529, 0.8457], ["B", 0.8805, 0.1939, 0.4657], ["B", 0.3032, 0.5686, 0.7522], ["O", 0.5465, 0.982, 0.0845], ["O", 0.2297, 0.298, 0.402], ["O", 0.1719, 0.1751, 0.5484], ["O", 0.0706, 0.8621, 0.0577], ["O", 0.6013, 0.3484, 0.1176], ["B", 0.8621, 0.3104, 0.8726], ["O", 0.2079, 0.1255, 0.3166], ["Sc", 0.9337, 0.7015, 0.7843], ["O", 0.8111, 0.3723, 0.9544], ["O", 0.1351, 0.4202, 0.8706], ["B", 0.0676, 0.3505, 0.9433], ["Sc", 0.4765, 0.5756, 0.8601], ["O", 0.1859, 0.8144, 0.6685], ["O", 0.0249, 0.5861, 0.8789], ["O", 0.3306, 0.2948, 0.9218], ["B", 0.4912, 0.0849, 0.1122], ["B", 0.8603, 0.9125, 0.6446], ["B", 0.9661, 0.9199, 0.4649], ["B", 0.9703, 0.766, 0.318], ["O", 0.9452, 0.8806, 0.713], ["Sc", 0.5013, 0.0049, 0.9117], ["O", 0.4057, 0.5098, 0.0121], ["O", 0.0824, 0.5296, 0.2783], ["O", 0.196, 0.5886, 0.7856], ["O", 0.4732, 0.1481, 0.0191], ["O", 0.0252, 0.6833, 0.6525], ["O", 0.2072, 0.6531, 0.5661], ["O", 0.8202, 0.5683, 0.8165], ["O", 0.0674, 0.9645, 0.4825], ["O", 0.7077, 0.1558, 0.9495], ["B", 0.3304, 0.7973, 0.9471], ["O", 0.4998, 0.2473, 0.4169], ["B", 0.1315, 0.7078, 0.6263], ["B", 0.3502, 0.6039, 0.0366], ["Sc", 0.5921, 0.9935, 0.6706], ["O", 0.9747, 0.2976, 0.8683], ["O", 0.9949, 0.2069, 0.4748], ["O", 0.6391, 0.3562, 0.507], ["O", 0.2727, 0.9919, 0.6591], ["B", 0.1597, 0.2317, 0.3255], ["O", 0.4196, 0.6696, 0.2118], ["O", 0.8429, 0.1678, 0.3595], ["O", 0.0867, 0.2792, 0.2594], ["O", 0.5447, 0.411, 0.8939], ["O", 0.3577, 0.4688, 0.7661], ["O", 0.8517, 0.2994, 0.2025], ["B", 0.485, 0.1521, 0.4859], ["O", 0.387, 0.1013, 0.4594], ["O", 0.8105, 0.1999, 0.5505], ["O", 0.959, 0.0057, 0.8775], ["B", 0.7104, 0.5441, 0.7956], ["B", 0.0093, 0.9245, 0.8074], ["O", 0.8023, 0.8214, 0.8672], ["O", 0.4597, 0.1025, 0.2164], ["B", 0.1269, 0.6261, 0.3102], ["O", 0.5587, 0.8023, 0.1696], ["O", 0.0202, 0.4087, 0.0342], ["O", 0.4298, 0.3326, 0.2053], ["O", 0.3883, 0.8902, 0.9283], ["Sc", 0.2222, 0.0188, 0.4593], ["B", 0.2397, 0.266, 0.5138], ["B", 0.3063, 0.6425, 0.2153], ["O", 0.312, 0.3108, 0.5842], ["Sc", 0.4496, 0.3409, 0.0243], ["B", 0.5828, 0.3325, 0.4166], ["B", 0.1138, 0.8238, 0.9642], ["B", 0.823, 0.2041, 0.2568], ["O", 0.2649, 0.612, 0.1118], ["O", 0.2427, 0.6468, 0.3062], ["O", 0.7502, 0.1353, 0.1908], ["Sc", 0.7386, 0.2697, 0.0706], ["B", 0.3838, 0.819, 0.3993], ["O", 0.5359, 0.3027, 0.7288], ["O", 0.2222, 0.1986, 0.7967], ["B", 0.7272, 0.8757, 0.8063], ["O", 0.68, 0.4372, 0.7499], ["O", 0.566, 0.1233, 0.5591], ["O", 0.1353, 0.2477, 0.9662], ["O", 0.9338, 0.8583, 0.374], ["O", 0.4385, 0.7374, 0.4545], ["B", 0.5419, 0.3543, 0.2173], ["Sc", 0.9105, 0.8762, 0.0042], ["O", 0.4405, 0.0548, 0.7556], ["O", 0.849, 0.9861, 0.1067], ["O", 0.4124, 0.8516, 0.2917], ["Sc", 0.0011, 0.4105, 0.2028], ["O", 0.6693, 0.1179, 0.754], ["O", 0.068, 0.7176, 0.3483], ["B", 0.8933, 0.657, 0.1455], ["Sc", 0.3693, 0.1981, 0.3085], ["Sc", 0.3436, 0.7486, 0.5867], ["O", 0.7503, 0.9035, 0.6882], ["O", 0.3871, 0.6944, 0.9696], ["O", 0.8856, 0.698, 0.0378], ["O", 0.0136, 0.1629, 0.6695], ["O", 0.6896, 0.9444, 0.2147], ["O", 0.2182, 0.788, 0.9401]]}, "structure_after_r2scan": {"lattice_angstrom": [[12.003, -0.2, -0.178], [-0.2, 11.42, 0.06], [-0.178, 0.06, 12.364]], "sites_fractional": [["O", 0.2995, 0.8651, 0.4547], ["O", 0.4502, 0.9053, 0.6511], ["O", 0.8704, 0.9339, 0.5365], ["O", 0.1149, 0.9884, 0.7651], ["B", 0.732, 0.1655, 0.837], ["Sc", 0.0319, 0.1612, 0.8019], ["B", 0.6078, 0.8886, 0.165], ["B", 0.4647, 0.7537, 0.2411], ["O", 0.8861, 0.5402, 0.1463], ["O", 0.0423, 0.8227, 0.867], ["Sc", 0.666, 0.2835, 0.6164], ["Sc", 0.9103, 0.5255, 0.9821], ["Sc", 0.3465, 0.3023, 0.7307], ["O", 0.6378, 0.9249, 0.8303], ["O", 0.3848, 0.6669, 0.7451], ["O", 0.8424, 0.2106, 0.8352], ["O", 0.5933, 0.3901, 0.303], ["B", 0.3941, 0.9898, 0.7012], ["B", 0.1916, 0.937, 0.7047], ["B", 0.225, 0.2496, 0.8938], ["O", 0.9075, 0.7357, 0.224], ["B", 0.7696, 0.0113, 0.1556], ["B", 0.5788, 0.37, 0.7942], ["B", 0.0402, 0.1794, 0.5515], ["O", 0.6298, 0.6007, 0.8174], ["B", 0.1321, 0.5452, 0.8637], ["B", 0.8592, 0.2108, 0.4622], ["B", 0.3046, 0.5797, 0.7611], ["O", 0.5554, 0.969, 0.0943], ["O", 0.2309, 0.2959, 0.3924], ["O", 0.1566, 0.1743, 0.5309], ["O", 0.0732, 0.8765, 0.0472], ["O", 0.601, 0.3465, 0.1156], ["B", 0.8827, 0.3049, 0.8932], ["O", 0.2053, 0.1139, 0.3122], ["Sc", 0.9386, 0.6989, 0.7827], ["O", 0.8207, 0.3604, 0.9662], ["O", 0.1636, 0.4435, 0.909], ["B", 0.0869, 0.3625, 0.9607], ["Sc", 0.4787, 0.5715, 0.8663], ["O", 0.19, 0.8251, 0.6688], ["O", 0.0316, 0.5916, 0.8844], ["O", 0.3369, 0.2654, 0.9088], ["B", 0.4906, 0.0659, 0.1225], ["B", 0.862, 0.9128, 0.6425], ["B", 0.9591, 0.9126, 0.4666], ["B", 0.9687, 0.7678, 0.3146], ["O", 0.9487, 0.8807, 0.7083], ["Sc", 0.5231, 0.016, 0.9178], ["O", 0.406, 0.4997, 0.0121], ["O", 0.0707, 0.5247, 0.291], ["O", 0.2022, 0.6068, 0.7971], ["O", 0.4771, 0.1392, 0.0349], ["O", 0.0297, 0.6793, 0.6586], ["O", 0.2103, 0.6497, 0.5826], ["O", 0.8245, 0.559, 0.823], ["O", 0.0629, 0.9562, 0.4836], ["O", 0.6781, 0.1541, 0.9319], ["B", 0.3375, 0.8027, 0.9486], ["O", 0.4998, 0.2465, 0.4044], ["B", 0.1352, 0.7094, 0.6354], ["B", 0.3491, 0.5949, 0.0368], ["Sc", 0.5981, 0.0051, 0.6732], ["O", 0.9912, 0.3318, 0.8724], ["O", 0.974, 0.2032, 0.4626], ["O", 0.616, 0.3858, 0.4974], ["O", 0.2828, 0.0096, 0.6795], ["B", 0.1587, 0.2247, 0.3199], ["O", 0.4182, 0.6452, 0.2208], ["O", 0.8058, 0.1808, 0.3639], ["O", 0.0795, 0.2675, 0.2587], ["O", 0.5422, 0.3966, 0.8933], ["O", 0.3503, 0.4716, 0.7729], ["O", 0.8403, 0.2958, 0.1997], ["B", 0.4801, 0.1555, 0.4814], ["O", 0.3809, 0.1004, 0.4576], ["O", 0.8004, 0.2404, 0.5459], ["O", 0.9586, 0.0098, 0.8665], ["B", 0.7152, 0.5301, 0.802], ["B", 0.0133, 0.9296, 0.8015], ["O", 0.8084, 0.8163, 0.8582], ["O", 0.4509, 0.0768, 0.2203], ["B", 0.1228, 0.6272, 0.3083], ["O", 0.5598, 0.7836, 0.1884], ["O", 0.0315, 0.4108, 0.0485], ["O", 0.4294, 0.3224, 0.1964], ["O", 0.4051, 0.8936, 0.9255], ["Sc", 0.216, 0.0106, 0.4525], ["B", 0.2329, 0.2676, 0.5024], ["B", 0.3031, 0.6268, 0.2132], ["O", 0.3032, 0.3122, 0.5766], ["Sc", 0.4458, 0.3249, 0.0205], ["B", 0.5731, 0.3473, 0.4051], ["B", 0.1193, 0.8357, 0.9604], ["B", 0.8024, 0.2028, 0.2582], ["O", 0.2655, 0.5989, 0.1098], ["O", 0.2378, 0.643, 0.2966], ["O", 0.7359, 0.1233, 0.1907], ["Sc", 0.728, 0.2585, 0.0667], ["B", 0.3837, 0.8055, 0.4071], ["O", 0.5197, 0.3081, 0.7192], ["O", 0.1928, 0.2297, 0.7877], ["B", 0.7359, 0.8787, 0.8008], ["O", 0.6856, 0.4135, 0.7617], ["O", 0.5596, 0.1337, 0.5581], ["O", 0.1444, 0.2515, 0.9721], ["O", 0.9226, 0.8494, 0.3781], ["O", 0.437, 0.7261, 0.4691], ["B", 0.5405, 0.3545, 0.2094], ["Sc", 0.9142, 0.8843, 0.9928], ["O", 0.4586, 0.0648, 0.7657], ["O", 0.8447, 0.006, 0.0807], ["O", 0.4149, 0.8333, 0.303], ["Sc", 0.9941, 0.4038, 0.2062], ["O", 0.6855, 0.1431, 0.7382], ["O", 0.0709, 0.7267, 0.3405], ["B", 0.8956, 0.6604, 0.1401], ["Sc", 0.3684, 0.1868, 0.3011], ["Sc", 0.3478, 0.7527, 0.5955], ["O", 0.7545, 0.9091, 0.687], ["O", 0.3849, 0.692, 0.9736], ["O", 0.8907, 0.7027, 0.0348], ["O", 0.0021, 0.1634, 0.6502], ["O", 0.7134, 0.9148, 0.1977], ["O", 0.2249, 0.8038, 0.9462]]}, "run_times": ["r²SCAN and HSE06 on the channel's crystal in our DFT code (8 atoms): 8 s on 16 vCPUs (Intel Xeon).", "melt, quench and vibrations of the glass with PET-MAD, 6 runs (125 atoms): 2,438 to 2,941 s each on 4 vCPUs (AMD EPYC).", "r²SCAN relaxation of the glass in our DFT code, 6 runs (125 atoms): 363 to 1,267 s each on 16 vCPUs (AMD EPYC, Intel Xeon).", "levels of the glass in our DFT code, once with HSE06 and twice with dielectric-dependent PBE0, 6 runs (125 atoms): 294 to 540 s each on 16 vCPUs (AMD EPYC).", "melt and quench of the insulator on the channel with PET-MAD, 10 runs (295 atoms): 1,328 to 2,166 s each on 16 vCPUs (AMD EPYC).", "r²SCAN relaxation of the stack in our DFT code, 10 runs (391 atoms): 199 to 843 s each on 16 vCPUs (Intel Xeon)."]}